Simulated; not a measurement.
{"formula": "VOF3", "space_group": "Pc", "property": "band gap under pressure", "method": {"name": "r²SCAN+rVV10, from cells of slightly less and more volume with the shape and atoms relaxed, at 0 K", "program": "dft", "known_error": "In our tests of r²SCAN on nine mostly stiff crystals without moments, the gap's dE/d ln V was on average 1.0 eV from the measured one and its dE/dP 7 meV per GPa, though a soft crystal's error per GPa can be many times that."}, "notes": ["Its molecules, chains or layers are only weakly bound to one another, so the modulus, and any slope per GPa, is rough.", "The remaining notes are on the crystal's structure and ground state.", "In our tests on thirteen oxides of pentavalent V, the gap in r²SCAN was from 13% narrower than the measured one to 30% wider, and more often wider."], "values": {"gap_slope_with_pressure_meV_per_GPa": -77.8, "gap_slope_with_log_volume_eV": 1.67, "least_direct_gap_slope_with_log_volume_eV": 1.85, "hydrostatic_bulk_modulus_GPa": 21.4}, "structure": {"cell": {"a": 5.152, "b": 5.005, "c": 5.406, "beta": 118.71}, "sites": [["V", "2a", 0, 0.2326, 0], ["O", "2a", 0.0885, 0.0578, 0.2786], ["F", "2a", 0.336, 0.3586, 0.0507], ["F", "2a", 0.6408, 0.1324, 0.772], ["F", "2a", 0.8856, 0.4604, 0.5811]], "relaxed_in": "r²SCAN+rVV10", "starting_structure": "a calculated one from the Materials Project"}, "ground_state": {"method": "r²SCAN+rVV10", "program": "dft", "energy_above_hull_meV_per_atom": 18, "band_gap_eV": 3.5, "magnetic_order": "none"}, "notes_on_the_results": {"notes": ["With 2% less and more volume (steps of 0.02 in ln V), and the shape and atoms relaxed, the pressure changes by +0.47 and −0.39 GPa, which is a bulk modulus of 21.4 GPa. Each 1% of volume changes a by 0.38%, b by 0.50% and c by 0.16%, and the angles too.", "The r²SCAN+rVV10 gap changes by −33 meV when squeezed and by +33 meV when stretched, so dE/d ln V is 1.67 eV and dE/dP is −77.8 meV per GPa.", "The least direct gap changes by −37 meV when squeezed and by +37 meV when stretched, so its dE/d ln V is 1.85 eV and its dE/dP is −86.3 meV per GPa.", "The remaining notes are on the crystal's structure and ground state.", "The crystal lies 18 meV per atom above another structure of this formula, one from our own calculations in space group P2_1/c."]}, "run_times": {"this_property": ["r²SCAN+rVV10 relaxation in a fixed cell, 9 runs (10 atoms, 300 k-points): from 6 s (1 step) to 31 s (6 steps) on 16 vCPUs, summing to 2.8 min.", "r²SCAN+rVV10 single point with band energies, 3 runs (10 atoms): from 7 s to 31 s (both of those: 72 k-points, bands at 75 k-points) on 4 vCPUs, summing to 46 s.", "Together these used 48 vCPU-minutes."]}}